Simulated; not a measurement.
{"material": "amorphous SiO₂/largely crystalline HfO₂ with an oxide layer of 75% Ti and 25% Eu", "family": "dipole layers between amorphous silica and largely crystalline hafnia", "design": {"dopant": "Eu", "codopant": "Ti", "share": 75}, "added_cations_1e14_per_cm2": {"Eu": 1.81, "Ti": 5.44}, "method": "Learned potentials made this structure. NEP89 quenched the two films, and PET-MAD relaxed them, and then, with every mass set to 25 u, melted the middle of the stack at 5000 K, held it at 3200 K for 4.5 ps, cooled it to 1400 K in 9 ps and then to 100 K, and relaxed it. r²SCAN in VASP at 420 eV (PAW, Γ point, dipole correction) then relaxed it for up to 12 steps, towards 0.12 eV/Å. Atoms tagged 0 stayed where the potentials put them, and those tagged 2 moved as one body. A threshold shift is the vacuum step of a blank, which is the same stack with a layer of HfO₂, less this stack's. The learned potential is poor for open 4f shells, so it melted Y in place of Eu, and only the DFT relaxation tells the two apart. There Eu is trivalent, with its 4f electrons held in the core, so their levels are left out of the gap. Our DFT code has no PAW file of Eu, Gd or Yb with 4f in the core, so VASP calculated these cells. The undoped ones are our DFT code's.", "check_against_measurements": "This method missed its check: for six elements, differences between mean shifts were 0.32 V off, where 0.25 was allowed and predicting no change gives 0.44. That supports a large change's direction, and not its size. The other quantities are unchecked. No measured shift was compared for Eu. Measured with Ti alone, in other stacks: about +0.25 V for 1 nm of its oxide (Maeng et al., Applied Physics Letters 96, 082905, 2010).", "limits": "There is no silicon channel, gate metal or fixed charge, and the layer was put at the interface by hand. The potentials have no explicit long-range electrostatics. PET-MAD's energies favour large dipoles more than r²SCAN's do, so it probably exaggerates differences between layers. The slab's free faces can set its gap. The melt's height is fixed by an assumed volume for each oxide, which the added thickness mostly repeats.", "note": "This is one small glass. Its step scatters from glass to glass by 0.6 to 1.2 V, depending on the layer, so only the mean of many is a prediction. A state's shares are of its weight inside VASP's PAW spheres, and another division would give other shares.", "zero_of_the_shifts": "The blank only adds HfO₂ to HfO₂, which should shift nothing, yet its vacuum step lies 0.26 ± 0.05 V from that of the stack with no layer, for an unknown cause. So the zero of these shifts is unsure by about that much, and those from the blank were mostly more negative than the measured ones. This layer's mean shift is negative from the blank and positive from the stack with no layer, so the calculation doesn't show which way it moves a threshold.", "threshold_shift_of_all_cells_V": {"mean": -0.197, "standard_error": 0.057, "cells": 125, "mean_from_the_stack_with_no_layer": 0.061}, "r2SCAN": {"vacuum_step_hafnia_less_silica_eV": -1.61, "slab_gap_eV": 3.486, "highest_filled_state_shares": {"O": 0.93, "Si": 0.0, "Hf": 0.07, "Eu": 0.0, "Ti": 0.0}, "lowest_empty_state_shares": {"O": 0.11, "Si": 0.0, "Hf": 0.08, "Eu": 0.0, "Ti": 0.8}, "threshold_shift_V": -0.067, "largest_force_left_eV_per_angstrom": 0.145, "dopants": {"Eu": {"effective_coordination_number": 4.51, "oxygen_bond_angstrom": 2.285, "share_of_its_oxygens_on_Si": 0.45, "share_of_its_oxygens_on_Hf": 0.55}, "Ti": {"effective_coordination_number": 4.55, "oxygen_bond_angstrom": 1.885, "share_of_its_oxygens_on_Si": 0.33, "share_of_its_oxygens_on_Hf": 0.74}}, "Si_O_Si_bridges": 41, "oxygens_on_one_Si": 14, "O_O_bonds": 0}, "structure_from_the_learned_potentials": {"cell_angstrom": [10.5, 10.5, 29.0], "elements": "O O O O Si O O Si Si Si O O Si O O O O Si Si O O O O O Si Si O Si O O O O O Si Si Si O Si Si Si Si O O O O O O Si O O O O O O O O O O Si Si Si O O Si O O Si O O O Si O O O Hf O O Hf O O O Hf O O Hf O Hf Hf O O O O Hf Hf Hf O O O Hf Hf O O O O O O O Hf Hf Hf Hf O O Hf Hf O O O O Hf O O Hf Hf O Hf O Hf O O O Hf O O O O O O Hf O O O O O Eu Ti O O O O O O Eu Ti Ti O O Ti O Ti O O O O O Ti O", "tags": "01001011111001110110111010011010100000000111001001101010000100000110111021211212122221222112111221122222221111111222111112112112121212122222121111111111111111111111111", "positions_angstrom": [[6.782, 2.084, 7.49], [8.947, 8.044, 10.994], [2.41, 1.189, 8.288], [6.141, 0.869, 5.25], [1.54, 5.52, 12.076], [6.708, 7.78, 6.519], [5.168, 6.793, 12.508], [9.581, 0.858, 11.928], [0.035, 5.094, 9.741], [5.752, 5.978, 11.208], [4.398, 3.527, 14.817], [4.824, 8.987, 5.371], [7.979, 6.825, 6.937], [3.344, 1.287, 12.871], [4.557, 5.961, 10.093], [1.036, 6.046, 10.611], [10.348, 5.186, 8.172], [2.638, 0.415, 9.734], [8.347, 7.013, 9.877], [9.706, 1.882, 7.893], [1.977, 1.578, 10.67], [8.068, 1.303, 12.392], [9.031, 5.556, 10.186], [5.014, 4.557, 7.687], [4.168, 10.5, 12.281], [10.426, 5.354, 6.557], [1.465, 5.712, 6.105], [2.153, 3.182, 10.555], [2.064, 9.434, 9.371], [2.702, 5.34, 8.383], [0.683, 3.623, 9.978], [10.083, 3.88, 6.0], [9.661, 3.921, 15.363], [9.359, 0.531, 8.727], [7.016, 2.098, 5.877], [4.957, 0.007, 5.979], [5.346, 5.989, 5.429], [6.513, 0.741, 8.347], [1.21, 9.049, 8.011], [5.143, 7.518, 6.039], [9.977, 2.309, 6.346], [6.818, 6.875, 10.361], [0.115, 1.736, 12.834], [0.227, 5.212, 12.97], [9.336, 6.486, 6.061], [7.905, 10.429, 8.366], [3.946, 0.036, 10.658], [2.366, 6.455, 7.256], [0.948, 1.643, 6.011], [5.675, 0.464, 12.747], [6.182, 1.289, 9.802], [7.331, 5.355, 7.126], [2.323, 4.072, 11.931], [8.602, 1.874, 5.537], [3.59, 3.508, 9.772], [1.222, 7.476, 7.801], [6.362, 3.542, 5.477], [3.753, 7.246, 6.902], [2.174, 0.802, 6.691], [3.827, 7.443, 13.184], [5.979, 4.816, 6.407], [10.334, 9.829, 8.286], [5.356, 10.391, 7.576], [4.13, 4.898, 9.004], [1.809, 9.721, 6.663], [2.059, 0.508, 17.514], [3.618, 0.701, 17.097], [3.577, 0.885, 5.871], [9.557, 0.922, 10.3], [6.226, 4.492, 11.547], [9.039, 8.533, 12.544], [8.545, 7.534, 8.257], [7.634, 5.591, 21.923], [2.744, 4.673, 16.983], [2.382, 6.71, 22.22], [2.036, 6.644, 20.036], [6.676, 1.994, 14.965], [9.384, 1.458, 22.221], [0.003, 9.868, 18.576], [7.632, 8.117, 21.731], [4.558, 10.026, 17.71], [4.132, 4.126, 23.32], [4.124, 2.869, 21.736], [5.883, 8.082, 23.683], [2.382, 1.461, 22.221], [0.085, 5.469, 17.89], [5.884, 6.708, 22.215], [4.132, 9.375, 23.318], [2.385, 5.276, 23.749], [7.567, 1.316, 17.829], [2.403, 1.57, 20.064], [0.629, 8.116, 21.733], [8.294, 2.466, 16.186], [5.144, 3.915, 16.665], [4.031, 2.755, 19.669], [5.886, 5.274, 23.743], [0.63, 2.867, 21.738], [7.436, 8.107, 17.421], [0.848, 3.922, 16.702], [5.884, 1.459, 22.219], [9.383, 2.831, 23.691], [2.38, 8.083, 23.689], [5.882, 0.023, 23.746], [2.384, 0.025, 23.747], [4.132, 0.344, 21.927], [7.632, 2.866, 21.735], [5.379, 6.745, 19.991], [0.868, 8.278, 19.596], [0.764, 5.033, 19.733], [0.689, 1.324, 18.97], [4.335, 8.66, 19.655], [6.117, 9.488, 19.589], [4.149, 2.167, 17.643], [0.632, 9.372, 23.318], [7.633, 9.371, 23.316], [9.384, 0.021, 23.748], [7.718, 9.053, 13.4], [0.941, 3.284, 18.68], [2.461, 9.333, 19.917], [7.718, 2.501, 19.602], [9.609, 9.09, 16.12], [7.633, 0.342, 21.929], [2.89, 6.634, 16.437], [6.65, 9.92, 17.759], [9.382, 8.08, 23.686], [8.105, 8.222, 15.362], [8.502, 4.192, 19.205], [7.634, 4.125, 23.316], [5.829, 1.84, 20.115], [9.382, 5.274, 23.745], [2.97, 4.48, 19.73], [0.633, 4.123, 23.322], [1.453, 8.057, 17.271], [5.882, 2.834, 23.687], [1.075, 10.45, 15.079], [0.633, 0.34, 21.928], [0.635, 5.589, 21.929], [2.382, 2.833, 23.693], [9.385, 6.708, 22.216], [4.124, 8.119, 21.733], [9.428, 1.543, 20.051], [4.132, 5.593, 21.928], [9.82, 6.712, 19.963], [1.651, 2.725, 15.084], [8.374, 6.012, 18.017], [7.124, 0.488, 14.095], [4.897, 5.827, 16.965], [1.048, 5.872, 15.483], [6.757, 9.861, 15.605], [3.789, 9.035, 12.837], [7.12, 4.003, 16.759], [8.574, 6.307, 15.786], [6.325, 2.347, 11.532], [10.027, 5.708, 14.584], [0.692, 9.608, 16.75], [3.749, 7.283, 14.796], [3.808, 0.792, 15.505], [4.284, 5.722, 18.965], [9.495, 7.447, 13.694], [3.302, 2.18, 14.446], [8.921, 0.993, 14.848], [10.286, 1.965, 16.906], [2.513, 6.672, 12.631], [3.692, 7.408, 18.197], [9.969, 9.844, 12.4], [0.238, 1.437, 14.654], [5.33, 4.156, 18.818]]}, "structure_after_r2SCAN": {"cell_angstrom": [10.5, 10.5, 29.0], "elements": "O O O O Si O O Si Si Si O O Si O O O O Si Si O O O O O Si Si O Si O O O O O Si Si Si O Si Si Si Si O O O O O O Si O O O O O O O O O O Si Si Si O O Si O O Si O O O Si O O O Hf O O Hf O O O Hf O O Hf O Hf Hf O O O O Hf Hf Hf O O O Hf Hf O O O O O O O Hf Hf Hf Hf O O Hf Hf O O O O Hf O O Hf Hf O Hf O Hf O O O Hf O O O O O O Hf O O O O O Eu Ti O O O O O O Eu Ti Ti O O Ti O Ti O O O O O Ti O", "tags": "01001011111001110110111010011010100000000111001001101010000100000110111021211212122221222112111221122222221111111222111112112112121212122222121111111111111111111111111", "positions_angstrom": [[6.782, 2.084, 7.49], [9.106, 8.13, 10.89], [2.41, 1.189, 8.288], [6.141, 0.869, 5.25], [1.621, 5.554, 12.005], [6.708, 7.78, 6.519], [5.174, 7.02, 12.379], [9.651, 0.985, 11.85], [0.089, 5.102, 9.733], [5.782, 6.107, 11.162], [4.574, 3.73, 14.557], [4.824, 8.987, 5.371], [7.979, 6.825, 6.937], [3.885, 1.609, 12.504], [4.615, 6.006, 10.022], [1.154, 6.056, 10.525], [10.348, 5.186, 8.172], [2.669, 0.398, 9.702], [8.422, 7.057, 9.866], [9.706, 1.882, 7.893], [2.04, 1.55, 10.684], [8.122, 1.392, 12.286], [9.108, 5.606, 10.212], [5.014, 4.557, 7.687], [4.33, 10.54, 12.107], [10.426, 5.354, 6.557], [1.465, 5.712, 6.105], [2.2, 3.162, 10.571], [2.066, 9.425, 9.369], [2.702, 5.34, 8.383], [0.735, 3.627, 10.0], [10.083, 3.88, 6.0], [9.79, 4.022, 15.223], [9.359, 0.531, 8.727], [7.016, 2.098, 5.877], [4.957, 0.007, 5.979], [5.346, 5.989, 5.429], [6.513, 0.741, 8.347], [1.21, 9.049, 8.011], [5.143, 7.518, 6.039], [9.977, 2.309, 6.346], [6.9, 6.975, 10.369], [0.187, 1.917, 12.692], [0.258, 5.231, 12.814], [9.336, 6.486, 6.061], [7.905, 10.429, 8.366], [4.037, 0.005, 10.505], [2.366, 6.455, 7.256], [0.948, 1.643, 6.011], [5.854, 0.234, 12.622], [6.196, 1.336, 9.795], [7.331, 5.355, 7.126], [2.402, 4.085, 11.938], [8.602, 1.874, 5.537], [3.632, 3.511, 9.787], [1.222, 7.476, 7.801], [6.362, 3.542, 5.477], [3.753, 7.246, 6.902], [2.174, 0.802, 6.691], [3.825, 7.613, 13.064], [5.979, 4.816, 6.407], [10.334, 9.829, 8.286], [5.356, 10.391, 7.576], [4.13, 4.898, 9.004], [1.809, 9.721, 6.663], [2.26, 0.648, 17.235], [3.808, 0.833, 16.768], [3.577, 0.885, 5.871], [9.618, 0.992, 10.245], [6.239, 4.64, 11.586], [9.233, 8.633, 12.422], [8.545, 7.534, 8.257], [7.834, 5.724, 21.622], [2.941, 4.723, 16.698], [2.582, 6.843, 21.918], [2.236, 6.758, 19.787], [6.813, 2.099, 14.72], [9.584, 1.591, 21.92], [0.213, 9.979, 18.313], [7.832, 8.25, 21.43], [4.735, 10.14, 17.365], [4.332, 4.259, 23.018], [4.324, 3.002, 21.435], [6.082, 8.215, 23.381], [2.582, 1.594, 21.92], [0.347, 5.586, 17.672], [6.084, 6.841, 21.913], [4.331, 9.508, 23.016], [2.585, 5.409, 23.448], [7.759, 1.41, 17.576], [2.616, 1.694, 19.788], [0.829, 8.249, 21.432], [8.424, 2.566, 15.94], [5.295, 4.039, 16.416], [4.235, 2.866, 19.383], [6.085, 5.407, 23.442], [0.83, 3.0, 21.437], [7.629, 8.248, 17.236], [1.031, 4.008, 16.462], [6.083, 1.592, 21.918], [9.583, 2.964, 23.39], [2.58, 8.216, 23.388], [6.082, 0.156, 23.445], [2.583, 0.158, 23.446], [4.332, 0.477, 21.626], [7.832, 2.999, 21.434], [5.611, 6.897, 19.72], [1.054, 8.363, 19.296], [1.001, 5.104, 19.482], [0.908, 1.416, 18.706], [4.488, 8.794, 19.388], [6.229, 9.665, 19.342], [4.372, 2.272, 17.368], [0.832, 9.505, 23.017], [7.833, 9.504, 23.015], [9.583, 0.154, 23.446], [7.896, 9.108, 13.267], [1.132, 3.368, 18.411], [2.624, 9.452, 19.633], [7.933, 2.572, 19.333], [9.792, 9.174, 15.891], [7.833, 0.475, 21.628], [3.018, 6.708, 16.243], [6.818, 10.044, 17.525], [9.582, 8.213, 23.384], [8.256, 8.307, 15.198], [8.783, 4.226, 18.968], [7.834, 4.258, 23.015], [6.025, 1.969, 19.834], [9.581, 5.407, 23.444], [3.144, 4.581, 19.443], [0.833, 4.256, 23.021], [1.622, 8.141, 17.061], [6.081, 2.967, 23.386], [1.272, 10.539, 14.824], [0.833, 0.473, 21.627], [0.834, 5.722, 21.628], [2.581, 2.966, 23.392], [9.584, 6.84, 21.915], [4.324, 8.252, 21.432], [9.635, 1.622, 19.775], [4.331, 5.726, 21.627], [10.018, 6.831, 19.707], [1.808, 2.86, 14.832], [8.547, 6.112, 17.844], [7.26, 0.522, 13.903], [5.056, 5.945, 16.727], [1.218, 5.955, 15.276], [6.91, 9.933, 15.429], [3.658, 9.206, 12.725], [7.259, 4.083, 16.542], [8.687, 6.396, 15.591], [6.195, 2.456, 11.562], [10.147, 5.809, 14.43], [0.88, 9.706, 16.493], [3.832, 7.49, 14.674], [3.948, 1.009, 15.169], [4.492, 5.854, 18.725], [9.721, 7.561, 13.559], [3.47, 2.429, 14.119], [9.069, 1.054, 14.686], [10.481, 2.036, 16.634], [2.562, 6.716, 12.579], [3.851, 7.51, 17.966], [10.106, 9.985, 12.312], [0.383, 1.535, 14.501], [5.515, 4.272, 18.561]]}, "run_times": ["melt and quench of 2 cells with the learned potential PET-MAD, 64 runs (167 atoms): 2,162 to 5,588 s each on 4 vCPUs (AMD EPYC, Intel Xeon).", "r²SCAN relaxation in VASP, 128 runs (167 atoms): 905 to 18,581 s each on 16 vCPUs (AMD EPYC, Intel Xeon).", "HSE06 single point in VASP, 4 runs (167 atoms): 1,545 to 2,309 s each on 16 vCPUs (AMD EPYC)."]}